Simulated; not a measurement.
{"material": "TiN(001) on TaB(101) (CrB structure)", "family": "metal films on borides", "design": {"metal": "TiN(001)", "substrate": "TaB(101)"}, "interface": "TiN(001) on TaB(101) (CrB structure)", "metal_structure": "rock salt", "model": "A clean film on a clean face, at 0 K. It is strained to a common cell with at least six of its atoms to a layer, and never to a smaller one or a multiple of that, even where the two lattices match, so it usually meets the face at many different sites. The work of adhesion is the work to part them, or twice the metal's surface energy if that is less. The contact angle follows from it by the Young–Dupré equation.", "method": "r²SCAN+rVV10 with PAW at 450 eV, in the DFT code. The learned potential PET-MAD searched for the face's reconstruction and the film's placing, and DFT relaxed the lowest that it found, with the ceramic's lower half held and the film's outer layers rigid. There is no dipole correction. Each material's crystal and surface energy, and an insulator's band edges, were calculated once beforehand, and aren't among this design's timed runs.", "check_against_measurements": {"summary": "The work of adhesion was compared with published wetting, mostly read at second hand (Samsonov 1973, Passerone 2006 and 2007, and others). Nearly all is of liquid drops, whose works were divided by 0.78, the median ratio of the liquids' measured tensions to the calculated surface energies. On 18 pairs, changes were 1.21 J/m² off, against 1.36 for predicting none. All 18 were calculated to wet fully, though 13 were measured at over 90°, perhaps on oxidised faces. Each value is then twice the metal's surface energy, whatever the substrate. With one disputed pair, Cu on TiB₂, the method is no better than predicting no change. The height is unchecked. Those pairs are all on TiB₂, ZrB₂ and HfB₂, so the other borides are unchecked, as are films of Sb, Bi and compounds.", "properties": {"work of adhesion": {"bar": "missed, with an error in a change of 1.21 J/m² where at most 0.45 was allowed, and 55% of signs right where 80% were needed", "least_change_taken_as_resolved": "1.3 J/m²"}}}, "warnings": ["The film is perfectly ordered, and none of its elements is let gather at a face. Its contact angle is only formal."], "work_of_adhesion_J_per_m2": 2.11, "work_to_part_J_per_m2": 2.11, "work_to_part_before_sides_relax_J_per_m2": 3.59, "work_to_part_by_PET_MAD_J_per_m2": 1.4, "given_back_as_sides_relax_J_per_m2": {"film": 1.33, "ceramic": 0.16}, "contact_angle_degrees": 79, "metal_surface_energy_J_per_m2": 1.78, "ceramic_surface_energy_mean_of_both_faces_J_per_m2": 3.74, "first_layer_above_highest_ceramic_atom_angstrom": 2.06, "first_layer_to_nearest_ceramic_atom": {"N–Ta": {"least_angstrom": 2.16, "mean_angstrom": 2.85, "film_atoms": 9, "film_atoms_near_the_least": 3, "near_means_within_angstrom": 0.35}, "N–B": {"least_angstrom": 2.39, "mean_angstrom": 2.96, "film_atoms": 9, "film_atoms_near_the_least": 4, "near_means_within_angstrom": 0.35}, "Ti–Ta": {"least_angstrom": 2.56, "mean_angstrom": 2.88, "film_atoms": 9, "film_atoms_near_the_least": 5, "near_means_within_angstrom": 0.35}, "Ti–B": {"least_angstrom": 2.28, "mean_angstrom": 2.73, "film_atoms": 9, "film_atoms_near_the_least": 5, "near_means_within_angstrom": 0.35}}, "in_the_top_angstrom_of_a_cell_of_the_bare_face": "4 B and 2 Ta", "area_angstrom2": 78.7, "film_principal_strains": [0.0135, -0.0331], "angle_as_laid_between_film_shortest_in_plane_bond_and_face_shortest_repeat_degrees": 43.7, "k_mesh": [3, 3, 1], "crystals": ["TaB is indexed in Cmcm, with a = 3.272 Å, b = 8.666 Å, c = 3.150 Å, as DFT relaxed it. It started from the Crystallography Open Database's entry 2310099, which PET-MAD relaxed first."], "structure_relaxed_by_PET_MAD": {"cell_angstrom": [[0.0, 8.666, 0.0], [-9.084, 0.0, 0.0], [0.0, 0.0, 27.477]], "elements": ["Ta", "Ta", "Ta", "Ta", "B", "B", "B", "B", "Ta", "Ta", "Ta", "Ta", "B", "B", "B", "B", "Ta", "Ta", "B", "B", "Ta", "Ta", "B", "B", "Ta", "Ta", "Ta", "Ta", "B", "B", "B", "B", "Ta", "Ta", "Ta", "Ta", "B", "B", "B", "B", "Ta", "Ta", "Ta", "Ta", "B", "B", "B", "B", "Ta", "Ta", "Ta", "Ta", "B", "B", "B", "B", "Ta", "Ta", "Ta", "Ta", "B", "B", "B", "B", "Ti", "Ti", "Ti", "Ti", "Ti", "Ti", "Ti", "Ti", "Ti", "N", "N", "N", "N", "N", "N", "N", "N", "N", "Ti", "Ti", "Ti", "Ti", "Ti", "Ti", "Ti", "Ti", "Ti", "N", "N", "N", "N", "N", "N", "N", "N", "N", "Ti", "Ti", "Ti", "Ti", "Ti", "Ti", "Ti", "Ti", "Ti", "N", "N", "N", "N", "N", "N", "N", "N", "N", "Ti", "Ti", "Ti", "Ti", "Ti", "Ti", "Ti", "Ti", "Ti", "N", "N", "N", "N", "N", "N", "N", "N", "N"], "positions_angstrom": [[-3.892, 5.607, 5.518], [-8.434, 5.607, 5.518], [-1.621, 7.39, 5.521], [-6.163, 7.39, 5.521], [-3.872, 8.063, 5.5], [-8.414, 8.063, 5.5], [-1.601, 4.934, 5.5], [-6.143, 4.934, 5.5], [-2.706, 1.223, 6.586], [-7.248, 1.223, 6.586], [-0.435, 3.11, 6.587], [-4.977, 3.11, 6.587], [-2.694, 3.743, 6.371], [-7.236, 3.743, 6.371], [-0.422, 0.589, 6.371], [-4.965, 0.589, 6.371], [-3.816, 7.393, 7.738], [-8.359, 7.393, 7.738], [-3.822, 4.866, 7.72], [-8.364, 4.866, 7.72], [-1.546, 5.606, 7.738], [-6.088, 5.606, 7.738], [-1.551, 8.133, 7.721], [-6.093, 8.133, 7.721], [-0.374, 1.262, 8.835], [-4.916, 1.262, 8.835], [-2.645, 3.072, 8.835], [-7.187, 3.072, 8.835], [-0.374, 3.812, 8.835], [-4.916, 3.812, 8.835], [-2.645, 0.522, 8.835], [-7.187, 0.522, 8.835], [-3.759, 5.593, 10.011], [-8.303, 5.586, 10.031], [-1.489, 7.411, 10.026], [-6.03, 7.411, 10.005], [-3.753, 8.136, 10.025], [-8.302, 8.14, 10.014], [-1.484, 4.867, 10.026], [-6.027, 4.854, 10.008], [-2.565, 1.276, 11.089], [-7.125, 1.266, 11.09], [-0.295, 3.084, 11.123], [-4.844, 3.049, 11.089], [-2.569, 3.81, 11.096], [-7.112, 3.799, 11.097], [-0.303, 0.535, 11.092], [-4.851, 0.518, 11.115], [-1.439, 5.579, 12.314], [-5.996, 5.604, 12.241], [-3.716, 7.397, 12.299], [-8.264, 7.411, 12.274], [-1.443, 8.094, 12.398], [-5.992, 8.111, 12.32], [-3.732, 4.922, 12.332], [-8.244, 4.915, 12.465], [-0.258, 1.252, 13.374], [-4.788, 1.127, 13.394], [-2.615, 3.173, 13.361], [-6.961, 3.106, 13.349], [-0.196, 3.739, 13.344], [-4.789, 3.769, 13.193], [-2.48, 0.618, 13.198], [-7.103, 0.527, 13.228], [-8.043, 11.012, 15.753], [-4.901, 11.055, 15.697], [-10.979, 10.79, 15.751], [-7.874, 8.057, 15.486], [-4.872, 7.945, 15.669], [-10.979, 7.943, 14.956], [-7.996, 13.916, 14.955], [-4.89, 13.775, 15.095], [-10.878, 13.794, 15.619], [-6.524, 12.388, 15.503], [-3.285, 12.351, 15.553], [-9.421, 12.416, 15.817], [-6.309, 9.479, 15.592], [-3.435, 9.433, 15.641], [-9.455, 9.472, 15.511], [-6.418, 6.566, 15.508], [-3.377, 6.564, 15.543], [-9.442, 6.609, 15.583], [-9.426, 12.398, 17.803], [-6.429, 12.404, 17.727], [-3.395, 12.389, 17.726], [-9.456, 9.436, 17.729], [-6.397, 9.466, 17.715], [-3.389, 9.435, 17.751], [-9.431, 6.606, 17.676], [-6.428, 6.545, 17.683], [-3.372, 6.578, 17.7], [-7.921, 10.912, 17.767], [-4.9, 10.928, 17.739], [-10.962, 10.91, 17.77], [-7.912, 8.03, 17.66], [-4.902, 8.003, 17.716], [-10.956, 8.018, 17.736], [-7.929, 13.825, 17.761], [-4.9, 13.805, 17.689], [-10.951, 13.82, 17.712], [-7.925, 10.918, 19.865], [-4.897, 10.918, 19.865], [-10.953, 10.918, 19.865], [-7.925, 8.029, 19.865], [-4.897, 8.029, 19.865], [-10.953, 8.029, 19.865], [-7.925, 13.807, 19.865], [-4.897, 13.807, 19.865], [-10.953, 13.807, 19.865], [-6.411, 12.362, 19.865], [-3.383, 12.362, 19.865], [-9.439, 12.362, 19.865], [-6.411, 9.474, 19.865], [-3.383, 9.474, 19.865], [-9.439, 9.474, 19.865], [-6.411, 6.585, 19.865], [-3.383, 6.585, 19.865], [-9.439, 6.585, 19.865], [-9.439, 12.362, 21.977], [-6.411, 12.362, 21.977], [-3.383, 12.362, 21.977], [-9.439, 9.474, 21.977], [-6.411, 9.474, 21.977], [-3.383, 9.474, 21.977], [-9.439, 6.585, 21.977], [-6.411, 6.585, 21.977], [-3.383, 6.585, 21.977], [-7.925, 10.918, 21.977], [-4.897, 10.918, 21.977], [-10.953, 10.918, 21.977], [-7.925, 8.029, 21.977], [-4.897, 8.029, 21.977], [-10.953, 8.029, 21.977], [-7.925, 13.807, 21.977], [-4.897, 13.807, 21.977], [-10.953, 13.807, 21.977]]}, "structure_relaxed_by_DFT": {"cell_angstrom": [[0.0, 8.666, 0.0], [-9.084, 0.0, 0.0], [0.0, 0.0, 27.477]], "elements": ["Ta", "Ta", "Ta", "Ta", "B", "B", "B", "B", "Ta", "Ta", "Ta", "Ta", "B", "B", "B", "B", "Ta", "Ta", "B", "B", "Ta", "Ta", "B", "B", "Ta", "Ta", "Ta", "Ta", "B", "B", "B", "B", "Ta", "Ta", "Ta", "Ta", "B", "B", "B", "B", "Ta", "Ta", "Ta", "Ta", "B", "B", "B", "B", "Ta", "Ta", "Ta", "Ta", "B", "B", "B", "B", "Ta", "Ta", "Ta", "Ta", "B", "B", "B", "B", "Ti", "Ti", "Ti", "Ti", "Ti", "Ti", "Ti", "Ti", "Ti", "N", "N", "N", "N", "N", "N", "N", "N", "N", "Ti", "Ti", "Ti", "Ti", "Ti", "Ti", "Ti", "Ti", "Ti", "N", "N", "N", "N", "N", "N", "N", "N", "N", "Ti", "Ti", "Ti", "Ti", "Ti", "Ti", "Ti", "Ti", "Ti", "N", "N", "N", "N", "N", "N", "N", "N", "N", "Ti", "Ti", "Ti", "Ti", "Ti", "Ti", "Ti", "Ti", "Ti", "N", "N", "N", "N", "N", "N", "N", "N", "N"], "positions_angstrom": [[-3.892, 5.607, 5.518], [-8.434, 5.607, 5.518], [-1.621, 7.39, 5.521], [-6.163, 7.39, 5.521], [-3.872, 8.063, 5.5], [-8.414, 8.063, 5.5], [-1.601, 4.934, 5.5], [-6.143, 4.934, 5.5], [-2.706, 1.223, 6.586], [-7.248, 1.223, 6.586], [-0.435, 3.11, 6.587], [-4.977, 3.11, 6.587], [-2.694, 3.743, 6.371], [-7.236, 3.743, 6.371], [-0.422, 0.589, 6.371], [-4.965, 0.589, 6.371], [-3.816, 7.393, 7.738], [-8.359, 7.393, 7.738], [-3.822, 4.866, 7.72], [-8.364, 4.866, 7.72], [-1.546, 5.606, 7.738], [-6.088, 5.606, 7.738], [-1.551, 8.133, 7.721], [-6.093, 8.133, 7.721], [-0.374, 1.262, 8.835], [-4.916, 1.262, 8.835], [-2.645, 3.072, 8.835], [-7.187, 3.072, 8.835], [-0.374, 3.812, 8.835], [-4.916, 3.812, 8.835], [-2.645, 0.522, 8.835], [-7.187, 0.522, 8.835], [-3.756, 5.594, 10.014], [-8.304, 5.592, 10.014], [-1.491, 7.406, 10.016], [-6.032, 7.408, 10.012], [-3.762, 8.139, 10.026], [-8.305, 8.142, 10.018], [-1.489, 4.866, 10.022], [-6.032, 4.861, 10.021], [-2.568, 1.277, 11.081], [-7.116, 1.276, 11.082], [-0.294, 3.083, 11.109], [-4.839, 3.052, 11.086], [-2.554, 3.818, 11.08], [-7.11, 3.817, 11.084], [-0.292, 0.521, 11.077], [-4.843, 0.52, 11.103], [-1.439, 5.57, 12.295], [-5.988, 5.596, 12.257], [-3.706, 7.412, 12.298], [-8.263, 7.424, 12.273], [-1.436, 8.077, 12.401], [-6.005, 8.084, 12.361], [-3.736, 4.946, 12.397], [-8.253, 4.932, 12.465], [-0.255, 1.259, 13.34], [-4.783, 1.138, 13.378], [-2.603, 3.148, 13.319], [-6.968, 3.114, 13.302], [-0.227, 3.742, 13.357], [-4.78, 3.711, 13.236], [-2.466, 0.623, 13.211], [-7.112, 0.526, 13.244], [-7.998, 11.008, 15.659], [-4.852, 11.157, 15.548], [-10.933, 10.767, 15.656], [-7.843, 8.041, 15.414], [-4.798, 7.917, 15.549], [-10.908, 7.942, 14.932], [-7.947, 13.88, 14.945], [-4.841, 13.799, 15.048], [-10.85, 13.797, 15.527], [-6.491, 12.402, 15.454], [-3.202, 12.349, 15.476], [-9.36, 12.424, 15.751], [-6.206, 9.476, 15.455], [-3.378, 9.421, 15.614], [-9.389, 9.468, 15.454], [-6.383, 6.571, 15.465], [-3.314, 6.558, 15.491], [-9.398, 6.611, 15.512], [-9.393, 12.404, 17.698], [-6.383, 12.404, 17.606], [-3.354, 12.387, 17.601], [-9.411, 9.446, 17.627], [-6.337, 9.478, 17.546], [-3.366, 9.446, 17.648], [-9.385, 6.612, 17.578], [-6.39, 6.559, 17.607], [-3.328, 6.585, 17.628], [-7.881, 10.916, 17.678], [-4.867, 10.935, 17.655], [-10.933, 10.923, 17.691], [-7.863, 8.037, 17.582], [-4.87, 8.014, 17.616], [-10.914, 8.021, 17.654], [-7.892, 13.831, 17.671], [-4.852, 13.817, 17.621], [-10.913, 13.821, 17.626], [-7.89, 10.926, 19.77], [-4.862, 10.926, 19.77], [-10.918, 10.926, 19.77], [-7.89, 8.038, 19.77], [-4.862, 8.038, 19.77], [-10.918, 8.038, 19.77], [-7.89, 13.815, 19.77], [-4.862, 13.815, 19.77], [-10.918, 13.815, 19.77], [-6.376, 12.371, 19.77], [-3.348, 12.371, 19.77], [-9.404, 12.371, 19.77], [-6.376, 9.482, 19.77], [-3.348, 9.482, 19.77], [-9.404, 9.482, 19.77], [-6.376, 6.593, 19.77], [-3.348, 6.593, 19.77], [-9.404, 6.593, 19.77], [-9.404, 12.371, 21.882], [-6.376, 12.371, 21.882], [-3.348, 12.371, 21.882], [-9.404, 9.482, 21.882], [-6.376, 9.482, 21.882], [-3.348, 9.482, 21.882], [-9.404, 6.593, 21.882], [-6.376, 6.593, 21.882], [-3.348, 6.593, 21.882], [-7.89, 10.926, 21.882], [-4.862, 10.926, 21.882], [-10.918, 10.926, 21.882], [-7.89, 8.038, 21.882], [-4.862, 8.038, 21.882], [-10.918, 8.038, 21.882], [-7.89, 13.815, 21.882], [-4.862, 13.815, 21.882], [-10.918, 13.815, 21.882]]}, "run_times": ["search of a film's placings with PET-MAD (136 atoms): 125 s on 16 vCPUs (AMD EPYC).", "r²SCAN+rVV10 relaxation of a slab, 5 runs (64 to 136 atoms): 55 to 849 s each on 16 vCPUs (Intel Xeon)."]}